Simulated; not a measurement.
{"formula": "Nb9VO25", "space_group": "I-4", "property": "point defect", "of": {"defect": "O vacancy", "site": ["O", "8g", 0.1764, 0.783, 0.0076]}, "method": {"name": "HSE06 supercell at one k-point, with the atoms held where r²SCAN left them after a search in PBEsol, and corrected for its size", "program": "VASP 6.6.1, with our DFT code for the band gap and the permittivities, and pydefect 0.10.1 for the correction", "known_error": "Seven anion vacancies' levels were 0.5 eV from measured ones on average."}, "notes": ["The remaining notes are on the crystal's structure and ground state.", "In our tests on thirteen oxides of pentavalent V, the gap in r²SCAN was from 13% narrower than the measured one to 30% wider, and more often wider."], "caution": "Some of these results are doubtful; see the notes after them.", "structure": {"cell": {"a": 15.79, "c": 3.818}, "sites": [["Nb", "2a", 0, 0, 0], ["Nb", "8g", 0.106, 0.2183, 0.0002], ["Nb", "8g", 0.1161, 0.6752, 0.992], ["V", "2c", 0, 0.5, 0.25], ["O", "2b", 0, 0, 0.5], ["O", "8g", 0.012, 0.7204, 0.9924], ["O", "8g", 0.0515, 0.116, 0.0013], ["O", "8g", 0.055, 0.4271, 0.4894], ["O", "8g", 0.112, 0.2513, 0.4979], ["O", "8g", 0.1473, 0.6584, 0.5012], ["O", "8g", 0.1764, 0.783, 0.0076]], "relaxed_in": "r²SCAN", "starting_structure": "a calculated one from the Materials Project"}, "values": {"host_band_gap_eV": 3.51, "stable_charges": [2, 1, 0], "further_charges_may_be_stable": true, "transition_levels": [{"charges": "+2/+1", "above_valence_band_eV": 3.51, "below_conduction_band_eV": 0.0, "kind": "shallow donor"}, {"charges": "+1/0", "above_valence_band_eV": 3.51, "below_conduction_band_eV": 0.0, "kind": "shallow donor"}]}, "ground_state": {"method": "r²SCAN", "program": "our DFT code", "energy_above_hull_meV_per_atom": 0, "magnetic_order": "none"}, "notes_on_the_results": {"notes": ["By its imaginary polar vibration the perfect crystal would distort at 0 K, and these numbers are for the undistorted form.", "Charges from +2 to 0 were calculated, in a supercell of 105 atoms whose images lie 11.5 Å apart. There, at one mean-value k-point, away from Γ, VASP relaxed eight defect structures with PBEsol, and then, with r²SCAN, the best at each charge that the defect held. A relaxation stops, often at its first step in the second functional, once it is predicted to gain under 4 meV more in the first or 8 meV in the second, and that gain is counted. One that runs out of steps may have up to 50 meV left. The size correction (after Kumagai and Oba) uses a static permittivity taken as 75 to over 200 by axis. In our DFT code's perturbation theory with r²SCAN a polar vibration is imaginary, at 137i cm⁻¹, so the crystal has no static permittivity of its own, and that vibration is taken as real and very soft. Of three sites it is on the one that is lowest at a charge of +2, by 0.17 and 0.27 eV in PBEsol. Its other charges were started only there, and on another site its levels may differ. Of the seven sites that O has, only three were calculated.", "VASP then ran HSE06 on two of the defect's structures and on the perfect cell, with the atoms held. Those are the states that were stable in r²SCAN or might become so, and the hybrid hasn't tested any other charge. The valence-band top is the perfect cell's highest level, moved by r²SCAN's step from its k-point to the true top, and the gap of 3.5 eV is HSE06's by our DFT code.", "As the Fermi level rises through the gap, the defect's charge goes from +2 to +1, then 0. (+2/+1) is shallow: no deeper state of its electron was found, and a hydrogen-like model with a calculated band mass of 1.4 free-electron masses binds it by under 0.01 eV. (+1/0) is shallow: no deeper state of its electron was found, and a hydrogen-like model with a calculated band mass of 1.4 free-electron masses binds it by under 0.01 eV. No negative state was found to be stable in the gap.", "Counting from the valence-band top, the study from r²SCAN's energies, in the same gap, has (+2/+1) shallow, under 0.01 eV from the conduction-band bottom by a hydrogen-like model; (+1/0) shallow, under 0.01 eV from the conduction-band bottom by a hydrogen-like model.", "At a charge of +2, its 2 nearest Nb (at first 1.87 to 1.95 Å away) move about 0.35 Å outwards.", "In HSE06 some of the charge is in a band at a charge of +1, so that state is left out.", "No run was made at a negative charge, since the search stops where PBEsol shows no level of the defect's own for more electrons, so such a state isn't ruled out.", "These further numbers aren't settled. A state at a charge of +1 isn't counted, since some of the charge is in a band. If it is counted, then by HSE06's own states, at +2 and +1, (+2/+1) lies 0.06 eV below the conduction-band bottom. The energy of so spread an electron depends on the cell. At its one k-point, the perfect crystal's lowest empty level lies 0.00 eV above the conduction-band bottom, and the electron gains up to 0.09 eV by exchange with itself.", "A shallow level's depth isn't the hybrid's own, since the model takes its mass and permittivity from the study in r²SCAN. In such a compound of Nb and V, HSE06's gap may be too wide as well as too narrow, and the levels' depths err with it."]}, "run_times": {"this_property": ["Our DFT code, r²SCAN single point (35 atoms, 24 k-points): 31 s on 4 vCPUs (Intel Xeon Platinum 8488C).", "Our DFT code, HSE06 single point with band energies (35 atoms, 24 k-points, bands at 3 k-points): 3.6 min on 16 vCPUs (AMD EPYC).", "Our DFT code, r²SCAN single point with band energies (35 atoms, 40 k-points, bands at 4 k-points): 66 s on 4 vCPUs (Intel Xeon Platinum 8488C).", "Our DFT code, r²SCAN DFPT Γ-point phonons, permittivity and Born charges with their ground state (35 atoms, 40 k-points, further k-points of its own for the field's response): 2.5 min on 16 vCPUs (AMD EPYC).", "pydefect, finite-size charge corrections, 9 runs: 2 to 3 s each on 4 vCPUs, summing to 22 s.", "Its runs, timed or not, include those on the perfect crystal, and the semilocal search for the defect's structures."]}}